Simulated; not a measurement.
{"formula": "MgPt5Ga", "space_group": "P4/mmm", "property": "relaxed structure and formation energy", "method": {"name": "r²SCAN", "program": "our DFT code", "known_error": "On alloys and other crystals with few anions or none in our tests, it missed measured formation enthalpies by 0.05 eV per atom and volumes by 1.5% on average. Its competing phases and elements may have used any of our builds. Put on one zero, their energies agreed within 0.13 meV per atom in nine of ten, but about one magnetic run in fifty ended in another state."}, "notes": ["A learned potential took the relaxation's first steps, and DFT finished it. No distortion of lower symmetry was looked for, except any that an order of spins or orbitals brings, so the crystal may be unstable against one.", "The values with spin–orbit coupling rest on a further run, with no atom moved. All the others leave it out. In our tests on six compounds, our DFT code and VASP differed by 0.01 eV per atom on average in the coupling's effect on the formation energy.", "The hull is built from a list of measured and predicted phases of these elements, in the same method. Most of those were relaxed by a learned potential and then loosely by DFT, which in a few left the potential's cell as it was.", "In our tests the cohesive energies of 22 transition metals missed by 0.4 eV per atom on average, and a compound carries its elements' errors in proportion.", "The states at the Fermi level are averaged over about 0.1 eV.", "A label such as Pt1 counts that element's sites, in the structure's order.", "The formation energy is relative to hcp Mg, fcc Pt and α-Ga.", "Our list of phases has no other structure of this formula, so none was compared."], "structure": {"cell": {"a": 3.921, "c": 7.239}, "sites": [["Mg", "1a", 0, 0, 0], ["Pt", "1c", 0.5, 0.5, 0], ["Pt", "4i", 0, 0.5, 0.2757], ["Ga", "1d", 0.5, 0.5, 0.5]], "relaxed_in": "r²SCAN", "before_relaxation": {"source": "a calculated one from the Alexandria database", "space_group": "P4/mmm", "cell": {"a": 3.958, "c": 7.308}, "sites": [["Mg", "1a", 0, 0, 0], ["Pt", "1c", 0.5, 0.5, 0], ["Pt", "4i", 0, 0.5, 0.2743], ["Ga", "1d", 0.5, 0.5, 0.5]]}}, "values": {"formation_energy_eV_per_atom": -0.529, "energy_above_hull_meV_per_atom": 82, "cohesive_energy_eV_per_atom": 5.24, "band_gap_eV": 0.0, "states_at_fermi_level_per_eV_per_atom": 0.81, "unenhanced_sommerfeld_coefficient_mJ_per_K2_per_mol_of_atoms": 1.9, "density_g_per_cm3": 15.96, "volume_Å3_per_atom": 15.9, "magnetic_order": "none", "formation_energy_with_spin_orbit_eV_per_atom": -0.497, "band_gap_with_spin_orbit_eV": 0.0, "states_at_fermi_level_with_spin_orbit_per_eV_per_atom": 0.73, "dimensions_of_bonding": 3, "is_polar": false, "nearest_neighbours_Å": {"Pt–Ga": 2.55, "Mg–Pt": 2.77}, "neighbours": {"Mg": "12 Pt (4 at 2.77 and 8 at 2.80 Å) [cuboctahedron]", "Pt1": "4 Mg at 2.77 Å and 8 Pt at 2.80 Å [cuboctahedron]", "Pt2": "2 Ga at 2.55 Å, 7 Pt (4 at 2.77, 2 at 2.80 and 1 at 3.25 Å) and 2 Mg at 2.80 Å", "Ga": "8 Pt at 2.55 Å [cube]"}, "shortest_distances_of_other_pairs_Å": {"Mg–Mg": 3.92, "Ga–Ga": 3.92}, "lowest_mixture_of_other_formulas": [{"formula": "Pt3Ga", "space_group": "P4/mbm", "share_of_atoms": 0.429, "formation_energy_eV_per_atom": -0.48, "structure_is_from": "the Materials Project"}, {"formula": "MgPt3", "space_group": "Pm-3m", "share_of_atoms": 0.286, "formation_energy_eV_per_atom": -0.625, "structure_is_from": "the Materials Project"}, {"formula": "Mg2Pt5Ga", "space_group": "Pbam", "share_of_atoms": 0.286, "formation_energy_eV_per_atom": -0.792, "structure_is_from": "Alexandria"}], "energy_above_that_mixture_meV_per_atom": 82}, "notes_on_the_results": {"notes": ["No lower state came from starting with parallel or opposed spins."]}, "run_times": {"relaxation_and_ground_state": ["The learned potential PET-MAD, first guess at the structure, which DFT may not use (7 atoms): 12 s on 4 vCPUs (AMD EPYC).", "Our DFT code, r²SCAN single point, 17 runs: from 5 s (7 atoms, 300 k-points, light settings) to 36 s (14 atoms, 196 k-points, spin-polarised, light settings) on 4 vCPUs, summing to 4.7 min.", "Our DFT code, r²SCAN single point (14 atoms, 192 k-points, spin-polarised, light settings): 11 s on 16 vCPUs (AMD EPYC).", "Our DFT code, r²SCAN relaxation (7 atoms, 384 k-points, 7 steps): 16 s on 4 vCPUs (Intel Xeon).", "Our DFT code, r²SCAN relaxation (7 atoms, 810 k-points, 4 steps): 9 s on 16 vCPUs (AMD EPYC).", "Our DFT code, r²SCAN single point with band energies (7 atoms, 384 k-points, bands at 175 k-points): 13 s on 4 vCPUs (AMD EPYC).", "Our DFT code, r²SCAN single point with density of states (7 atoms, 216 k-points, 1,728-point k-mesh for the density of states): 13 s on 4 vCPUs (AMD EPYC).", "Our DFT code, r²SCAN+SOC single point with density of states (7 atoms, 216 k-points, 1,728-point k-mesh for the density of states): 37 s on 16 vCPUs (Intel Xeon).", "Together these used 38 vCPU-minutes."]}}